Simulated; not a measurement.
{"formula": "Rb2Zn2AsP", "space_group": "P-6m2", "property": "point defect", "of": {"defect": "C on As's site"}, "method": {"name": "r²SCAN+rVV10 supercell at one k-point, searched from several starting structures in PBEsol, corrected for its size, and set against HSE06's band edges", "program": "VASP 6.6.1, with our DFT code for the band edges and the permittivity, and pydefect 0.10.1 for the correction", "known_error": "Twenty-four acceptors' levels were 0.26 eV from measured ones on average, and mostly too deep; formation energies were 0.5 eV off for Schottky and Frenkel pairs, nearly all in halides, and a like calculation of neutral oxygen vacancies was 0.8 eV off."}, "notes": ["Charges from +1 to −1 were calculated, in a supercell of 54 atoms whose images lie 10.8 Å apart. There, at one mean-value k-point, away from Γ, VASP relaxed eight defect structures with PBEsol, and then, with r²SCAN+rVV10, the best at each charge that the defect held. A relaxation stops, often at its first step in the second functional, once it is predicted to gain under 4 meV more in the first or 8 meV in the second, and that gain is counted. One that runs out of steps may have up to 50 meV left. The size correction (after Kumagai and Oba) uses a static permittivity of 6.7 to 13.0 by axis."], "caution": "Some of these results are doubtful; see the notes after them.", "values": {"host_band_gap_eV": 1.18, "stable_charges": [0, -1], "transition_levels": [{"charges": "0/-1", "above_valence_band_eV": 0.14, "below_conduction_band_eV": 1.04, "kind": "probably a shallow acceptor"}], "formation_energy_with_fermi_level_at_valence_band_top_eV": {"0": 3.05, "-1": 3.19}, "formation_energy_with_fermi_level_in_mid_gap_eV": 2.6, "growth_for_these_energies": {"favours_the_defect": "most", "chemical_potentials_from_elements_at_0_K_eV": {"C": -0.03, "As": -1.38}, "in_equilibrium_with": ["the phases into which the crystal would decompose, in its place", "solid RbZnAs (structure by analogy)", "solid RbC₈ from the Materials Project", "solid RbZn₁₃ from the Materials Project", "solid Rb₄ZnAs₂ (structure by analogy)"]}, "unpaired_electrons": {"0": 1, "-1": 0}}, "structure": {"cell": {"a": 4.144, "c": 10.777}, "sites": [["Rb", "2g", 0, 0, 0.2472], ["Zn", "1c", "1/3", "2/3", 0], ["Zn", "1f", "2/3", "1/3", 0.5], ["As", "1d", "1/3", "2/3", 0.5], ["P", "1e", "2/3", "1/3", 0]], "relaxed_in": "r²SCAN+rVV10", "starting_structure": "a calculated one from the Open Quantum Materials Database"}, "ground_state": {"method": "r²SCAN+rVV10", "program": "our DFT code", "energy_above_hull_meV_per_atom": 7, "magnetic_order": "none"}, "notes_on_the_results": {"notes": ["Aligned by the mean electrostatic potential, HSE06's valence-band top lies 0.23 eV below r²SCAN+rVV10's, and its conduction-band bottom 0.14 eV above r²SCAN+rVV10's, whose gap is 0.81 eV with the supercell's settings. Unless it is said below, a deep level stays put while those edges move, so its depth changes by that edge's shift.", "At a charge of 0 the hole has a wide orbital made of the band's own states, so that hole's energy is counted from the valence-band top, and moves with it from r²SCAN to HSE06.", "At a charge of −1, it has 3 Zn at 1.96 Å, where As had 3 Zn at 2.39 Å. At a charge of 0, with one unpaired electron, it has 3 Zn at 1.96 Å, where As had 3 Zn at 2.39 Å.", "These energies put the crystal 7 meV per atom above its competing phases of other formulas, which is within the functional's error, so it is taken as level with them, which narrows the chemical potentials' range or fixes them.", "At a charge of +1 at least one starting structure didn't settle, or rearranged the whole cell, and is left out.", "With the Fermi level at the valence-band top, the formation energy is 3.48 eV at a charge of +1. By these runs that charge is never stable, and in a larger cell the defect may not keep it.", "The level (0/−1) is probably shallow, since nearly all of its depth is the correction for the cell's size. Only the nearest neighbours are listed, so longer bonds may be left out.", "The remaining notes are on the crystal's structure and ground state.", "At its size, the gap in r²SCAN+rVV10 is typically 20 to 40% too narrow, by our tests, and can be under half the real one."]}, "run_times": {"this_property": ["Our DFT code, r²SCAN single point, 2 runs (6 atoms): 12 s (324 k-points) and 13 s (108 k-points) on 4 vCPUs (Intel Xeon).", "Our DFT code, r²SCAN single point with band energies, 3 runs (6 atoms): from 11 s (192 k-points, bands at 3 k-points) to 33 s (192 k-points, bands at 87 k-points) on 4 vCPUs (Intel Xeon), summing to 56 s.", "Our DFT code, HSE06 single point with band energies (6 atoms, 147 k-points, bands at 1 k-point): 38 s on 16 vCPUs (Intel Xeon).", "Our DFT code, r²SCAN DFPT Γ-point phonons, permittivity and Born charges with their ground state (6 atoms, 192 k-points, 3,200-point k-mesh for the density and further k-points of its own for the field's response): 1.7 min on 16 vCPUs (Intel Xeon).", "pydefect, finite-size charge corrections, 8 runs: 2 to 3 s each on 4 vCPUs, summing to 17 s.", "Its runs, timed or not, include those on the perfect crystal, and any on an element, but not those behind its hull of competing phases."]}}